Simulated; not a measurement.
{"formula": "C12H12N2O7", "space_group": "P2_12_12", "property": "Bader charges", "method": {"name": "r²SCAN+rVV10, with Bader's analysis of the density", "program": "our DFT code", "known_error": "In our tests on over 100 crystals, our DFT code's and VASP's mean charges of an element differed by 0.01 e in the median, and by about 0.3 e at most, in perchlorates, where our DFT code's match a calculation with all the electrons."}, "notes": ["Sites are numbered by element in the order of the structure's list, and are given only where an element's atoms differ by 0.05 e or more.", "A Bader charge is not an oxidation state: in a salt it's usually smaller, and in an alloy it also counts how the atoms share the space.", "Our own script averages the atoms' charges, and gives any maximum of the density on a bond between two like atoms of a non-metal or metalloid to those atoms.", "The remaining notes are on the crystal's structure and ground state.", "In a crystal of molecules, the gap in r²SCAN+rVV10 was typically 35 to 45% narrower than by G₀W₀ in our tests."], "caution": "The crystal's structure or ground state is in some doubt; see the notes after the results.", "values": {"mean_charges_e": {"C": 0.58, "H": 0.38, "O": -1.24, "N": -1.38}, "charges_of_unlike_sites_e": {"C1": -0.02, "C2": 0.85, "C3": 0.49, "C4": 0.42, "C5": 1.67, "C6": 0.03, "H1": 0.15, "H2": 0.64, "H3": 0.18, "H4": 0.53, "H5": 0.14, "H6": 0.64, "O1": -1.27, "O2": -1.22, "O3": -1.23, "O4": -1.26}, "mean_basin_volumes_Å3": {"C": 8.5, "H": 3.8, "O": 17.7, "N": 13.9}}, "structure": {"cell": {"a": 7.37, "b": 23.001, "c": 3.553}, "sites": [["C", "4c", 0.0188, 0.3841, 0.0934], ["C", "4c", 0.0015, 0.676, 0.1971], ["C", "4c", 0.1225, 0.5778, 0.1435], ["C", "4c", 0.1931, 0.1524, 0.6097], ["C", "4c", 0.191, 0.4047, -0.0705], ["C", "4c", 0.1724, 0.6923, 0.3517], ["H", "4c", 0.0613, 0.1624, 0.4928], ["H", "4c", 0.0937, 0.9826, 0.3767], ["H", "4c", 0.1148, 0.5322, 0.0671], ["H", "4c", 0.119, 0.0651, 0.6718], ["H", "4c", 0.1967, 0.7366, 0.4394], ["H", "4c", 0.2576, 0.3253, -0.0013], ["O", "2a", 0, 0, 0.5404], ["O", "4c", 0.1276, 0.2879, 0.1505], ["O", "4c", 0.1826, 0.8648, 0.1052], ["O", "4c", 0.2146, 0.4553, 0.8286], ["N", "4c", 0.219, 0.096, 0.7141]], "relaxed_in": "r²SCAN+rVV10", "starting_structure": "a measured one from the Crystallography Open Database"}, "ground_state": {"method": "r²SCAN+rVV10", "program": "our DFT code", "energy_above_hull_meV_per_atom": 173, "magnetic_order": "none"}, "notes_on_the_results": {"notes": ["The remaining notes are on the crystal's structure and ground state.", "The crystal's relaxation moved far from the starting structure."]}, "run_times": {"this_property": ["Our DFT code, r²SCAN+rVV10 single point with Bader charges (66 atoms, 64 k-points): 62 s on 16 vCPUs (Intel Xeon)."]}}